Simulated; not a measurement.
{"formula": "SrPtSb2", "space_group": "Cmcm", "property": "plasma frequency and Fermi velocity", "method": {"name": "r²SCAN+rVV10", "program": "The DFT code and BoltzTraP2 26.3.1", "known_error": "In our tests on 28 metals, its plasma frequencies missed the measured ones by 13% in the median and were mostly too high, most of all in the magnets Fe and FeSn, at 1.7 and 2.6 times the measured."}, "notes": ["BoltzTraP2 interpolated the bands from 440 irreducible k-points. The sums over the Fermi surface are at 300 K, without spin–orbit coupling. The plasma frequency is Drude's, unscreened. All electrons are taken to have one mean free path λ, which isn't calculated. Correlations that make electrons heavier are left out."], "structure": {"cell": {"a": 4.686, "b": 18.097, "c": 5.011}, "sites": [["Sr", "4c", 0, 0.1066, 0.25], ["Pt", "4c", 0, 0.3147, 0.25], ["Sb", "4c", 0, 0.4602, 0.25], ["Sb", "4c", 0, 0.745, 0.25]], "relaxed_in": "r²SCAN+rVV10", "starting_structure": "a calculated one, made by putting other elements into a structure from the Materials Project or the Crystallography Open Database and relaxing it with the learned potential PET-OMat"}, "values": {"plasma_frequency_eV": 4.29, "rms_fermi_velocity_1e5_m_per_s": 7.97, "resistivity_times_mean_free_path_1e-16_ohm_m2": 22.6, "lowest_plasma_frequency_eV": 2.54, "highest_plasma_frequency_eV": 5.49, "resistivity_times_mean_free_path_along_best_axis_1e-16_ohm_m2": 15.2, "resistivity_times_mean_free_path_along_worst_axis_1e-16_ohm_m2": 50.2}, "ground_state": {"method": "r²SCAN+rVV10", "program": "dft", "energy_above_hull_meV_per_atom": 54, "magnetic_order": "none"}, "notes_on_the_results": {"notes": ["The plasma frequency is 5.49 eV along c, 4.32 along a and 2.54 along b, with a root mean square of 4.29. On their own k-mesh, these sums have 0.29 states per eV and atom at the Fermi level.", "The resistivity times λ is 15.2 × 10⁻¹⁶ Ω m² along c, 21.1 along a and 50.2 along b, with a harmonic mean of 22.6."]}, "run_times": {"this_property": ["r²SCAN+rVV10 single point with band energies, 5 runs (8 atoms, 216 k-points): from 10 s (bands at 79 k-points) to 17 s (bands at 320 k-points) on 16 vCPUs (AMD EPYC), summing to 66 s.", "BoltzTraP2, band interpolation and Boltzmann transport, 3 runs (8 atoms, 5 bands): from 5 s (79 irreducible k-points) to 6 s (440 irreducible k-points) on 4 vCPUs (Intel Xeon), summing to 17 s.", "Together these used 19 vCPU-minutes."]}}